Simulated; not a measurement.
{"formula": "Y4SbTe2S", "space_group": "P2/m", "property": "optical response and colour of a metal", "method": {"name": "r²SCAN+rVV10", "program": "dft", "known_error": "In our tests on 21 metals, its reflectance near 633 nm missed the measured one by 4 percentage points in the median, but by 19 to 28 in copper, TiN and AuAl₂, and in an earlier test by 38 in VN."}, "notes": ["The spectrum is that of independent particles, without local fields or spin–orbit coupling. The free electrons' damping isn't calculated, but taken as 0.1 eV. The transitions between bands are smeared by 0.1 eV, and their lifetimes, which would smooth peaks and dips, are left out.", "A reflectance is a flat surface's at normal incidence, and the colour is that of its mirror reflection in daylight. They and ε are means over polarisations. The film is free-standing and has that mean ε, and the sunlight is AM1.5G. The sphere is far smaller than the wavelength, and a value for a range is a mean over photon energy. The dip is the lowest clear local minimum from 390 to 750 nm, and its place is only rough.", "The lowest plasmon is taken as the first energy at which ε₁ rises through zero with an ε₂ under 2, or under 5 if that zero is sharp. The strongest peak of energy loss can lie far higher. Over 8 eV ε₁ often grazes zero, so the plasmon can be many eV wide, and another zero could have counted. Its energy hasn't been tested against measurement."], "values": {"unscreened_plasma_energy_of_free_electrons_eV": 3.27, "least_unscreened_plasma_energy_over_polarisations_eV": 2.65, "polarisation_of_plasmon_and_onset": "in the direction in which the crystal conducts best", "lowest_plasmon_eV": 15.83, "interband_onset_eV": null, "reflectance_percent": {"450 nm": 26, "550 nm": 29, "633 nm": 30, "650 nm": 31}, "permittivity_at_633_nm": {"ε1": 2.1, "ε2": 6.7}, "dip_in_reflectance": {"wavelength_nm": 450, "reflectance_percent": 26}, "interband_ε2": {"0.5 eV": 31, "0.75 eV": 18, "1 eV": 15, "1.25 eV": 13, "1.5 eV": 9.4, "2 eV": 6.5, "3 eV": 6.0, "5 eV": 8.4}, "colour_CIELAB": {"L*": 60, "a*": 0, "b*": 3, "C*": 3}, "sunlight_absorbed_by_an_opaque_piece_percent": 58, "daylight_through_a_10_nm_film_percent": 53, "width_of_hyperbolic_range_eV": 0.0, "absorption_of_a_small_sphere_in_water_um2_per_um3": {"400 to 700 nm": 18, "700 to 1350 nm": 13}, "mean_interband_ε2_from_800_to_2500_nm": 16}, "structure": {"cell": {"a": 7.328, "b": 4.207, "c": 7.446, "beta": 109.01}, "sites": [["Y", "2m", 0.2795, 0, 0.7847], ["Y", "2n", 0.2626, 0.5, 0.2254], ["Sb", "1a", 0, 0, 0], ["Te", "1f", 0, 0.5, 0.5], ["Te", "1g", 0.5, 0, 0.5], ["S", "1e", 0.5, 0.5, 0]], "relaxed_in": "r²SCAN+rVV10", "starting_structure": "a calculated one from the Alexandria database"}, "ground_state": {"method": "r²SCAN+rVV10", "program": "dft", "energy_above_hull_meV_per_atom": 55, "magnetic_order": "none"}, "notes_on_the_results": {"notes": ["The free electrons' plasma energy is 3.27 eV (3.7 along b, 3.3 at 24° from a and 2.7 at 43° from c). The plasmon is given for light polarised in the direction in which the crystal conducts best. That polarisation's ε₁ first rises through zero at 1.75 eV, but with an ε₂ of 4.5 that is too damped to count as a plasmon. With such a loss a zero counts only if its width is under a fifth of its energy, and this one's width is 0.61 eV. The lowest zero that is sharp, or has little loss, is the plasmon at 15.83 eV.", "Up to 8 eV, the mean ε₂ of the transitions between bands has a local peak of 8.8 at 4.6 eV. For light polarised in the direction in which the crystal conducts best, the ε₂ of the transitions between bands is already over 1 at 0.3 eV, the lowest energy that is looked at, so no onset is given. A clear window, in which it stays under 1 just above the plasmon, is looked for only where the plasmon lies under 5 eV.", "At 633 nm, by axis, ε is 1.4 + 6.0i at 35° from a, 2.2 + 4.7i along b and 2.8 + 9.3i at 54° from c. Depending on the polarisation, the reflectance runs from 24 to 38%, a contrast of 14 points.", "Between 0.5 and 5 eV, a small sphere of it in water absorbs with its most prominent peak at 1.66 eV, where its cross-section for each volume is 22 μm² per μm³ and ε is −1.5 + 4.9i for the polarisation that absorbs most. By 5 eV that cross-section has risen further, to 42. The sphere's plasmon needs ε₁ near −3.5 and a small ε₂.", "From 0.60 eV to 1.79 eV, ε₁ is negative for one polarisation and positive for another, and that is the widest of several such stretches. But to count as hyperbolic it has to be larger in size than ε₂ in both, and no such range is 0.05 eV wide. Within that stretch it comes nearest at 1.00 eV, where ε is −14 + 11i along b and 7.2 + 17i at 36° from c."]}, "run_times": {"this_property": ["r²SCAN+rVV10 single point with independent-particle optics (8 atoms, 250 k-points, 129 bands, k·p interpolation between the k-points): 43 s on 16 vCPUs (AMD EPYC)."]}}